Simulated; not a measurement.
{"formula": "Mg4TiN4", "space_group": "P-1", "property": "Seebeck coefficient against doping and temperature", "of": {"carriers": "holes"}, "method": {"name": "Boltzmann equation at a constant relaxation time, on HSE06's bands with spin–orbit coupling, as our own script fitted them to its levels and r²SCAN's", "program": "The DFT code and BoltzTraP2 26.3.1"}, "notes": ["BoltzTraP2 interpolated the bands from 448 k-points that symmetry leaves distinct, and misses further points near the edges by about 1 meV.", "Each mass is that of one parabolic band with as many holes and the same conductivity or Seebeck coefficient.", "The values without an axis are for grains of all orientations side by side. In so low a symmetry the axes are the conductivity's principal ones, which are found anew at each doping and temperature.", "While one sign of carrier conducts, the coefficient depends on how the relaxation time changes with energy, and not on its length. The second set of values has scattering in proportion to the density of states, which in doped crystals missed measurements by more, nearly always falling short, and sometimes had the wrong sign.", "Doping only moves the Fermi level in the static crystal's bands, which is crude at 10²¹ per cm³. Phonon drag and polarons are left out, and whether the crystal can be so doped or so heated isn't calculated.", "The remaining notes are on the crystal's structure and ground state.", "The gap in r²SCAN is typically 20 to 30% too narrow, by our tests."], "caution": "Some of these results are doubtful; see the notes after them.", "values": {"net_doping_per_cm3": [1e+18, 1e+19, 1e+20, 1e+21], "seebeck_coefficient_microvolt_per_K": {"300 K": [717, 518, 322, 136], "600 K": [785, 586, 388, 192], "900 K": [822, 624, 426, 229]}, "seebeck_coefficient_with_scattering_by_density_of_states_microvolt_per_K": {"300 K": [663, 464, 269, 98], "600 K": [746, 548, 350, 160], "900 K": [791, 593, 395, 200]}, "seebeck_coefficient_by_axis_microvolt_per_K": {"best conducting": {"300 K": [708, 510, 313, 126], "600 K": [766, 568, 370, 171], "900 K": [799, 600, 402, 203]}, "second": {"300 K": [724, 525, 329, 148], "600 K": [806, 608, 410, 218], "900 K": [848, 650, 452, 255]}, "third": {"300 K": [750, 552, 354, 165], "600 K": [818, 620, 422, 223], "900 K": [852, 654, 455, 257]}}, "conductivity_over_relaxation_time_1e18_per_ohm_m_s": {"300 K": [0.0085, 0.085, 0.84, 7.8], "600 K": [0.0066, 0.066, 0.66, 6.1], "900 K": [0.0053, 0.053, 0.52, 4.9]}, "conductivity_over_relaxation_time_by_axis_1e18_per_ohm_m_s": {"best conducting": {"300 K": [0.017, 0.17, 1.7, 15], "600 K": [0.012, 0.12, 1.2, 10], "900 K": [0.0085, 0.085, 0.84, 7.6]}, "second": {"300 K": [0.0055, 0.055, 0.55, 5.2], "600 K": [0.0048, 0.048, 0.48, 4.6], "900 K": [0.0043, 0.043, 0.43, 4.2]}, "third": {"300 K": [0.0032, 0.032, 0.32, 3.4], "600 K": [0.0032, 0.032, 0.32, 3.2], "900 K": [0.003, 0.03, 0.3, 2.9]}}, "fermi_level_below_the_valence_band_top_eV": {"300 K": [-0.15, -0.09, -0.03, 0.05], "600 K": [-0.37, -0.25, -0.13, 0.01], "900 K": [-0.6, -0.42, -0.24, -0.05]}, "conductivity_mass_in_electron_masses": {"300 K": [3.3, 3.3, 3.3, 3.6], "600 K": [4.3, 4.3, 4.3, 4.6], "900 K": [5.4, 5.4, 5.4, 5.7]}, "seebeck_mass_in_electron_masses": {"300 K": [5.6, 5.6, 5.6, 5.3], "600 K": [4.8, 4.8, 4.7, 4.5], "900 K": [4.3, 4.3, 4.2, 4.1]}, "highest_power_factor_over_relaxation_time_1e10_W_per_m_K2_s": {"300 K": 15, "600 K": 22, "900 K": 26}, "doping_at_that_power_factor_per_cm3": {"300 K": 7e+20, "600 K": 1e+21, "900 K": 1e+21}, "seebeck_coefficient_at_that_power_factor_microvolt_per_K": {"300 K": 166, "600 K": 192, "900 K": 229}, "gap_of_these_bands_eV": 2.78}, "structure": {"cell": {"a": 5.424, "b": 5.443, "c": 8.218, "alpha": 70.68, "beta": 83.59, "gamma": 68.87}, "sites": [["Mg", "2i", 0.2267, 0.3235, 0.2957], ["Mg", "2i", 0.2366, 0.5549, 0.9259], ["Mg", "2i", 0.242, 0.9793, 0.0867], ["Mg", "2i", 0.2548, 0.7401, 0.5028], ["Ti", "2i", 0.2222, 0.1072, 0.7301], ["N", "2i", 0.0063, 0.9148, 0.696], ["N", "2i", 0.01, 0.309, 0.8792], ["N", "2i", 0.3404, 0.3196, 0.5267], ["N", "2i", 0.4929, 0.8088, 0.8915]], "relaxed_in": "r²SCAN", "starting_structure": "a calculated one from the Materials Project"}, "ground_state": {"method": "r²SCAN", "program": "dft", "energy_above_hull_meV_per_atom": 34, "magnetic_order": "none"}, "notes_on_the_results": {"notes": ["The bands are r²SCAN's, corrected by a fit to HSE06's own levels at 40 k-points. Near the edges the fit misses a point that is left out of it by about 5 meV, on average.", "The bands have a gap of 2.78 eV, against a gap of 2.23 eV in r²SCAN with spin–orbit coupling.", "Within 0.3 eV of their top, the valence bands have maxima at the zone-boundary point k = (0.5, 0, −0.5) (one valley), at Γ (one valley, 0.12 eV lower), at the zone-boundary point k = (0.5, 0.5, 0) (one valley, 0.16 eV lower), at the zone-boundary point k = (0.5, 0, −0.5) (one valley, 0.21 eV lower) and further off at other points. Here k is in the reciprocal axes of the conventional cell. Valleys with a barrier of under 15 meV between them count as one.", "The highest power factor is sought among the dopings of 10¹⁷ to 10²¹ per cm³ that give the coefficient the carriers' own sign, and leave the Fermi level within 0.5 eV of the gap. At 600 and 900 K it is still rising at one of those limits."], "on_the_method": {"known_error": "In our only tests with gaps over 1 eV in r²SCAN, on three oxides and TiCoSb, whose gaps reach 2.2 eV, it fell short of all 14 measured coefficients, typically by a third."}}, "run_times": {"this_property": ["r²SCAN+SOC single point with band energies, 8 runs (18 atoms, 60 k-points): from 16 s (bands at 10 k-points) to 38 s (bands at 99 k-points) on 16 vCPUs (AMD EPYC), summing to 3.6 min.", "Gaussian-process model of a hybrid's correction to the bands, 3 runs: 2 to 4 s each on 4 vCPUs, summing to 8 s.", "HSE06+SOC single point with band energies, 2 runs (18 atoms, 18 k-points, light settings): 1.8 min (bands at 12 k-points) and 2.9 min (bands at 18 k-points) on 16 vCPUs (AMD EPYC).", "BoltzTraP2, band interpolation and Boltzmann transport (18 atoms, 10 bands, 448 irreducible k-points): 12 s on 4 vCPUs (Intel Xeon).", "BoltzTraP2, band interpolation and search for valleys (18 atoms, 10 bands, 448 irreducible k-points): 6 s on 4 vCPUs (Intel Xeon).", "Together these used 2.2 vCPU-hours."]}}